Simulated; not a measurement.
{"formula": "NH4BAsO4F", "space_group": "Cc", "property": "effective masses", "method": {"name": "r²SCAN+rVV10 without spin–orbit coupling or phonons, as the bare bands' conductivity masses, averaged over each edge's carriers at 300 K", "program": "The DFT code and BoltzTraP2 26.3.1", "known_error": "We have no test on bands as narrow as its holes', whose masses depend strongly on the functional, and whose real carriers often hop as small polarons, while in our tests the electrons' masses of 12 semiconductors were 8% off HSE06's."}, "notes": ["The layers lie in the ab plane.", "A carrier's mass is the harmonic mean over directions.", "The distance to the next band is the least at one k-point, among the states within 0.1 eV of the edge.", "A density-of-states mass gives the effective density of states at 300 K, and can lie under the conductivity mass where a band isn't parabolic.", "The remaining notes are on the crystal's structure and ground state.", "The gap in r²SCAN+rVV10 is typically 20 to 30% too narrow, by our tests."], "structure": {"cell": {"a": 4.404, "b": 8.079, "c": 12.468, "beta": 90.14}, "sites": [["N", "4a", 0, 0.1487, 0], ["H", "4a", 0.013, 0.2666, 0.032], ["H", "4a", 0.198, 0.0863, 0.0164], ["H", "4a", 0.3227, 0.4144, 0.5357], ["H", "4a", 0.4634, 0.3455, 0.4193], ["B", "4a", 0.3899, 0.3399, 0.8052], ["As", "4a", 0.397, 0.0174, 0.7223], ["O", "4a", 0.0164, 0.4695, 0.0975], ["O", "4a", 0.1179, 0.1286, 0.2226], ["O", "4a", 0.1658, 0.4736, 0.8169], ["O", "4a", 0.2236, 0.1896, 0.7729], ["F", "4a", 0.0249, 0.1777, 0.4064]], "relaxed_in": "r²SCAN+rVV10", "starting_structure": "a calculated one from the Materials Project"}, "values": {"electron_mass_mₑ": 0.65, "electron_masses_by_direction_mₑ": {"along b": 0.6, "at 9° from [10−1]": 0.67, "at 28° from the normal to the bc plane": 0.69}, "electron_mass_within_layers_mₑ": 0.64, "electron_density_of_states_mass_mₑ": 0.64, "effective_density_of_conduction_states_at_300_K_per_cm3": 1.3e+19, "conduction_bottom_at": "Γ", "distance_to_the_next_conduction_band_eV": 0.48, "hole_mass_mₑ": 26, "hole_masses_by_direction_mₑ": {"along b": 17, "at 35° from [10−1]": 28, "at 16° from [101]": 41}, "hole_mass_within_layers_mₑ": 22, "hole_density_of_states_mass_mₑ": 19, "effective_density_of_valence_states_at_300_K_per_cm3": 2e+21, "valence_top_at": "Γ", "distance_to_the_next_valence_band_eV": 0.0}, "ground_state": {"method": "r²SCAN+rVV10", "program": "dft", "energy_above_hull_meV_per_atom": 20, "magnetic_order": "none"}, "run_times": {"this_property": ["r²SCAN+rVV10 single point with band energies, 5 runs (24 atoms, 50 k-points): from 12 s (bands at 75 k-points) to 24 s (bands at 320 k-points) on 16 vCPUs (AMD EPYC), summing to 87 s.", "r²SCAN+rVV10 single point with band energies (24 atoms, 50 k-points, bands at 5 k-points): 16 s on 4 vCPUs (AMD EPYC).", "BoltzTraP2, band interpolation and Boltzmann transport (24 atoms, 8 bands, 389 irreducible k-points): 26 s on 4 vCPUs (AMD EPYC).", "Together these used 26 vCPU-minutes."]}}